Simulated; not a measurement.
{"formula": "C10H12BrNO2", "space_group": "P2_1", "property": "orbital make-up of the electronic states", "method": {"name": "r²SCAN+rVV10, with Löwdin's projections of the states", "program": "our DFT code", "known_error": "In our tests on 61 crystals, our DFT code and VASP agreed within 0.05 eV on a centre and 1 point on a share nine times in ten, but another choice of orbitals often changes a share by 10 to 60% of itself, and typically moves a centre by 0.1 eV, or by 0.3 for an early metal's d and 0.7 for a metal's p."}, "notes": ["Our DFT code projects the states on free atoms' orbitals, made orthogonal by Löwdin's method, and our own script averages over energy, so counts and shares are approximate.", "A shell's centre is the mean energy of the middle 80% of its filled states, over all its element's atoms, and its marks are the means around their 10% and 90% points. Its count includes its share of the bonds, so a formally empty shell has one too.", "What a shell has below the lowest energy that is counted, as in the 2s bands of N, O and F, is left out, so its count can be short.", "Energies are from the valence-band top, and states are counted down to −12 eV. A shell may have gaps between its marks, so its centre is a mean and needn't be a level. Weight in a distant band can pull a mark far out, and the centre too.", "The shares of the highest filled and the lowest empty state are means over any states that are degenerate with them. Those within 0.3 eV can differ, since a flatter band nearby can outweigh that state.", "The rest of the states lies in shells that aren't named, such as most elements' outer s, or in no orbital, as between the atoms.", "These states are calculated without spin–orbit coupling, which would split Br 4p.", "The remaining notes are on the crystal's structure and ground state.", "In a crystal of molecules, the gap in r²SCAN+rVV10 was typically 35 to 45% narrower than by G₀W₀ in our tests."], "structure": {"cell": {"a": 4.716, "b": 9.197, "c": 11.538, "beta": 96.3}, "sites": [["C", "2a", 0.0117, -0.0102, 0.48], ["C", "2a", 0.0731, 0.0809, 0.3899], ["C", "2a", 0.1707, 0, 0.5881], ["C", "2a", 0.1598, 0.7164, 0.1317], ["C", "2a", 0.292, 0.1815, 0.4065], ["C", "2a", 0.2829, 0.729, 0.2577], ["C", "2a", 0.3347, 0.3257, 0.0863], ["C", "2a", 0.3903, 0.1023, 0.6065], ["C", "2a", 0.4513, 0.1924, 0.5151], ["C", "2a", 0.4511, 0.8413, 1.0002], ["H", "2a", 0.0182, 0.8091, 0.1136], ["H", "2a", 0.0338, 0.617, 0.1181], ["H", "2a", 0.1608, 0.4122, 0.5337], ["H", "2a", 0.1238, 0.9304, 0.6596], ["H", "2a", 0.1084, 0.7288, 0.3131], ["H", "2a", 0.1452, 0.3897, 0.0569], ["H", "2a", 0.2726, 0.2133, 0.0991], ["H", "2a", 0.3404, 0.2519, 0.3361], ["H", "2a", 0.4055, 0.8298, 0.2726], ["H", "2a", 0.3786, 0.7716, 0.4732], ["H", "2a", 0.4271, 0.3729, 0.1687], ["H", "2a", 0.4678, 0.6228, 0.0298], ["O", "2a", 0.3517, 0.9623, 0.0222], ["O", "2a", 0.4668, 0.6069, 0.2851], ["N", "2a", 0.3727, 0.7184, 0.0503], ["Br", "2a", 0.1527, 0.5679, 0.7568]], "relaxed_in": "r²SCAN+rVV10", "starting_structure": "a measured one from the Crystallography Open Database"}, "values": {"filled_shells": {"C 2p": {"electrons_per_atom": 2.7, "centre_eV": -5.07, "lower_mark_eV": -9.1, "upper_mark_eV": -1.5}, "H 1s": {"electrons_per_atom": 0.7, "centre_eV": -5.6, "lower_mark_eV": -9.8, "upper_mark_eV": -3.0}, "O 2p": {"electrons_per_atom": 4.5, "centre_eV": -3.65, "lower_mark_eV": -8.0, "upper_mark_eV": -0.6}, "N 2p": {"electrons_per_atom": 3.8, "centre_eV": -5.19, "lower_mark_eV": -10.0, "upper_mark_eV": -0.7}, "Br 4p": {"electrons_per_atom": 5.0, "centre_eV": -2.38, "lower_mark_eV": -5.4, "upper_mark_eV": -1.0}}, "shares_within_0.3_eV_of_the_valence_band_top_percent": {"C 2p": 57, "O 2p": 21, "Br 4p": 19, "H 1s": 2, "the rest": 1}, "shares_within_0.3_eV_of_the_conduction_band_bottom_percent": {"C 2p": 90, "H 1s": 1, "the rest": 8}, "shares_of_the_highest_filled_state_percent": {"C 2p": 57, "Br 4p": 21, "O 2p": 19, "H 1s": 2, "the rest": 1}, "shares_of_the_lowest_empty_state_percent": {"C 2p": 91, "H 1s": 1, "the rest": 8}}, "ground_state": {"method": "r²SCAN+rVV10", "program": "our DFT code", "energy_above_hull_meV_per_atom": 217, "magnetic_order": "none"}, "notes_on_the_results": {"notes": ["The remaining notes are on the crystal's structure and ground state.", "Its volume ends 8% smaller than in the measured structure from which it began. The calculation leaves out thermal and zero-point expansion."]}, "run_times": {"this_property": ["Our DFT code, r²SCAN+rVV10 single point with density of states (52 atoms, 54 k-points, 360-point k-mesh for the density of states): 2.4 min on 16 vCPUs (AMD EPYC)."]}}